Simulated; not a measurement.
{"material": "AlN with Sc on 50% of the cation sites, with the dopants in quasi-random arrangement 4, stress-free", "series": ["AlN with 24 Sc on cation sites, in a cell of 48 formula units, stress-free: the dopants' arrangement changes", "AlN with n Sc on cation sites, in a cell of 48 formula units, with the dopants in quasi-random arrangement 4, stress-free: the number n changes"], "method": "Plane-wave PAW DFT in our DFT code, with static nuclei, in a neutral periodic cell of 48 formula units, Al24Sc24N48. Structures were searched with the learned potential PET-MAD, which also proposed the steps, and relaxed on r²SCAN+rVV10's forces at the k-point (¼, ¼, ¼). Values in r²SCAN, PBEsol and LDA are each relaxed again in that functional, on its own lattice, and HSE06's are single points on the r²SCAN+rVV10 structures. Energies, gaps and charges are taken on four k-points that include Γ, after a search for lower electronic states, which also tries spin in the main method, and in the others if the gap is narrow. A gap is between the last filled and the first empty level there, a defect's included. The smooth cutoff is centred at 570 eV, or 510 eV in HSE06. The cell's size and c/a are free, and it keeps its hexagonal or cubic shape. The cations are in one fixed quasi-random arrangement. Coordinations are Hoppe's effective ones, with their weighted bond lengths. The layered structure is the wurtzite's own cell, relaxed with each column's mean buckling held at zero, so it needn't be a minimum. Rock salt and zinc blende have a quasi-random arrangement of their own. Two cells' levels are lined up by the mean electrostatic potential at their N atoms. There is no vibrational, surface or interface energy.", "known_errors": ["The checks against measurements give mean differences, for r²SCAN+rVV10 unless another method is named. Our marks were set beforehand. A value's is in brackets, and changes between compositions or stresses have to be within 50% of their size, with 80% going the right way.", "The lattice constant a, against AlScN and GaScN films: 0.8% off on 13 values (mark 1%); the changes are 31% off; 9 of 9 go the right way. This met our marks.", "The ratio c/a, against AlScN, AlBN, GaScN and ZnMgO films: 0.9% off on 20 values (mark 1.5%); the changes are 33% off; 12 of 12 go the right way. This met our marks.", "The HSE06 gap, against AlScN, AlBN, AlYN and ZnMgO films: 12% off on 13 values (mark 10%); the changes are 39% off; 7 of 8 go the right way. This missed our marks.", "The dopant's share past which rock salt is lower than wurtzite, against where it first appears in films: 33% off on 4 values (mark 25%). This missed our marks. It's 49% against 35 to 40% in AlScN, 37% against 58% in ZnMgO, and 19% against 30% in AlCrN.", "Other dopants weren't checked, nor the effects of vacancies or strain.", "VASP's r²SCAN+rVV10 differs by 1% on 7 energies (of 339 meV per formula unit on average).", "In undoped crystals, on 33 energies (of 350 meV per formula unit on average), the differences from the RPA are 3% for r²SCAN+rVV10, 5% for r²SCAN, 9% for PBEsol, 6% for LDA and 4% for HSE06.", "A doped cell's stress-free phases are searched twice, the second time harder. So a lower form may remain.", "Another quasi-random arrangement of the dopants changed 36 energies between phases by 5% on average, and 27 meV per formula unit at most."], "doubts": ["Some of these results are doubtful; see the notes after them."], "energy_over_the_wurtzite_phase_meV_per_formula_unit": {"layered hexagonal (held flat)": {"r²SCAN+rVV10": 17.9, "r²SCAN": 26.4, "PBEsol": -5.4, "HSE06": 17.1, "methods_agree_on_the_sign": "no among these, but the wurtzite phase isn't kept in LDA"}, "rock salt": {"r²SCAN+rVV10": -5.5, "r²SCAN": 39.8, "PBEsol": -59.9, "HSE06": 10.9, "methods_agree_on_the_sign": "no among these, but the wurtzite phase isn't kept in LDA"}, "zinc blende": {"r²SCAN+rVV10": 148.7, "r²SCAN": 143.6, "PBEsol": 149.7, "HSE06": 149.6, "methods_agree_on_the_sign": "yes among these, but the wurtzite phase isn't kept in LDA"}}, "lowest_of_these": {"r²SCAN+rVV10": "rock salt", "r²SCAN": "wurtzite", "PBEsol": "rock salt", "HSE06": "wurtzite"}, "changes": {"from": "AlN with Sc on 50% of the cation sites, stress-free", "the wurtzite phase's own energy, in meV per formula unit": {"r²SCAN+rVV10": -3.4, "r²SCAN": -3.3, "HSE06": -3.4, "methods_agree_on_the_sign": "yes among these, but the wurtzite phase isn't kept in LDA and PBEsol"}, "the layered hexagonal (held flat) phase's energy over the wurtzite phase's, in meV per formula unit": {"r²SCAN+rVV10": 5.1, "r²SCAN": 5.2, "HSE06": 5.1, "methods_agree_on_the_sign": "yes among these, but the wurtzite phase isn't kept in LDA and PBEsol", "note": "The other case's record lists a doubt on this."}, "the rock salt phase's energy over the wurtzite phase's, in meV per formula unit": {"r²SCAN+rVV10": 0.4, "r²SCAN": 0.4, "HSE06": 0.4, "methods_agree_on_the_sign": "too close to tell among these, but the wurtzite phase isn't kept in LDA and PBEsol", "note": "The other case's record lists a doubt on this."}, "the zinc blende phase's energy over the wurtzite phase's, in meV per formula unit": {"r²SCAN+rVV10": -3.2, "r²SCAN": -3.2, "HSE06": -3.2, "methods_agree_on_the_sign": "yes among these, but the wurtzite phase isn't kept in LDA and PBEsol", "note": "The other case's record lists a doubt on this."}, "the wurtzite phase's gap, in eV": {"r²SCAN+rVV10": 0.17, "r²SCAN": 0.13, "HSE06": 0.16, "methods_agree_on_the_sign": "yes among these, but the wurtzite phase isn't kept in LDA and PBEsol", "note": "The other case's record lists a doubt on this."}, "the wurtzite phase's last filled and first empty levels, in eV": {"HSE06": [-0.01, 0.16]}}, "phases": {"wurtzite": {"search": "PET-MAD relaxed 51 starts, of which 51 kept this phase, and r²SCAN+rVV10 refined 2.", "r²SCAN+rVV10": {"a_A": 3.382, "c_A": 4.822, "c_over_a": 1.426, "mean_u": 0.4201, "least_and_most_buckling_of_a_column_A": [0.22, 0.53], "volume_per_cation_site_A3": 23.88, "by_element": {"Al": {"coordination": 3.9, "bond_A": 1.915, "bader_charge_e": 2.49}, "Sc": {"coordination": 4.1, "bond_A": 2.095, "bader_charge_e": 1.88}, "N": {"coordination": 3.8, "bond_A": 1.984, "bader_charge_e": -2.19}}}, "r²SCAN": {"a_A": 3.375, "c_A": 4.882}, "PBEsol": {"a_A": 3.431, "c_A": 4.599}, "gap_eV": {"r²SCAN+rVV10": 2.95, "r²SCAN": 3.17, "PBEsol": 1.72, "HSE06": 3.76}}, "layered hexagonal (held flat)": {"r²SCAN+rVV10": {"a_A": 3.496, "c_A": 4.346, "c_over_a": 1.243, "mean_u": 0.5, "least_and_most_buckling_of_a_column_A": [0.0, 0.0], "volume_per_cation_site_A3": 23.0, "by_element": {"Al": {"coordination": 4.5, "bond_A": 1.989, "bader_charge_e": 2.5}, "Sc": {"coordination": 4.9, "bond_A": 2.126, "bader_charge_e": 1.88}, "N": {"coordination": 4.6, "bond_A": 2.05, "bader_charge_e": -2.19}}}, "r²SCAN": {"a_A": 3.501, "c_A": 4.353}, "PBEsol": {"a_A": 3.498, "c_A": 4.328}, "LDA": {"a_A": 3.47, "c_A": 4.289}, "gap_eV": {"r²SCAN+rVV10": 1.5, "r²SCAN": 1.52, "PBEsol": 1.09, "LDA": 1.02, "HSE06": 2.29}, "last_filled_and_first_empty_levels'_shifts_from_the_wurtzite_phase_eV": {"HSE06": [0.94, -0.54]}}, "rock salt": {"search": "PET-MAD relaxed 51 starts, of which 51 kept this phase, and r²SCAN+rVV10 refined 2.", "r²SCAN+rVV10": {"a_A": 4.29, "volume_per_cation_site_A3": 19.74, "by_element": {"Sc": {"coordination": 5.9, "bond_A": 2.182, "bader_charge_e": 1.89}, "Al": {"coordination": 5.8, "bond_A": 2.093, "bader_charge_e": 2.52}, "N": {"coordination": 5.8, "bond_A": 2.133, "bader_charge_e": -2.2}}}, "r²SCAN": {"a_A": 4.297}, "PBEsol": {"a_A": 4.283}, "LDA": {"a_A": 4.247}, "gap_eV": {"r²SCAN+rVV10": 1.22, "r²SCAN": 1.25, "PBEsol": 0.75, "LDA": 0.67, "HSE06": 1.96}, "last_filled_and_first_empty_levels'_shifts_from_the_wurtzite_phase_eV": {"HSE06": [0.78, -1.02]}}, "zinc blende": {"search": "PET-MAD relaxed 51 starts, of which 51 kept this phase, and r²SCAN+rVV10 refined 2.", "r²SCAN+rVV10": {"a_A": 4.613, "volume_per_cation_site_A3": 24.54, "by_element": {"Sc": {"coordination": 4.0, "bond_A": 2.082, "bader_charge_e": 1.86}, "Al": {"coordination": 4.0, "bond_A": 1.919, "bader_charge_e": 2.48}, "N": {"coordination": 3.8, "bond_A": 1.983, "bader_charge_e": -2.17}}}, "r²SCAN": {"a_A": 4.62}, "PBEsol": {"a_A": 4.61}, "LDA": {"a_A": 4.571}, "gap_eV": {"r²SCAN+rVV10": 3.03, "r²SCAN": 3.06, "PBEsol": 2.59, "LDA": 2.57, "HSE06": 3.82}, "last_filled_and_first_empty_levels'_shifts_from_the_wurtzite_phase_eV": {"HSE06": [-0.59, -0.53]}}}, "r²SCAN+rVV10_structure_of_the_wurtzite_phase": {"cell_A": [[10.146, 0.0, 0.0], [0.0, 11.715, 0.0], [0.0, 0.0, 9.645]], "fractional_positions": {"Al": "0.0008 0.9971 0.0030; 0.9974 0.1625 0.2614; 0.1671 0.4249 0.2673; 0.9923 0.9987 0.5086; 0.0034 0.1571 0.7498; 0.1616 0.7574 0.0122; 0.0012 0.6704 0.2552; 0.1620 0.9224 0.2550; 0.9966 0.6783 0.7550; 0.1504 0.9138 0.7567; 0.4959 0.2484 0.5165; 0.3247 0.1569 0.7622; 0.4990 0.7492 0.0010; 0.3302 0.6654 0.2608; 0.3371 0.5044 0.5116; 0.5090 0.7472 0.5092; 0.5122 0.9088 0.7639; 0.6715 0.9914 0.0088; 0.8349 0.2486 0.5157; 0.8403 0.4231 0.7607; 0.8404 0.7564 0.9996; 0.8329 0.7561 0.5115; 0.6763 0.6767 0.7589; 0.8347 0.9144 0.7612", "Sc": "0.1558 0.2494 0.0015; 0.1653 0.2438 0.4875; 0.1627 0.4129 0.7340; 0.0059 0.5121 0.9942; 0.9955 0.5071 0.4958; 0.1593 0.7575 0.4832; 0.3271 0.9863 0.9832; 0.4998 0.2463 0.9831; 0.3312 0.1630 0.2386; 0.4920 0.4183 0.2508; 0.3335 0.9963 0.5069; 0.5013 0.4194 0.7392; 0.3278 0.5127 0.9913; 0.4922 0.9053 0.2379; 0.3290 0.6833 0.7378; 0.8370 0.2385 0.9817; 0.6698 0.1672 0.2510; 0.8437 0.4086 0.2387; 0.6675 0.9893 0.4904; 0.6677 0.1562 0.7362; 0.6696 0.5075 0.9904; 0.6716 0.6720 0.2424; 0.8486 0.9146 0.2406; 0.6741 0.5032 0.4975", "N": "0.0169 0.0101 0.1977; 0.1516 0.2609 0.2320; 0.9799 0.1560 0.4586; 0.1783 0.4250 0.4725; 0.9926 0.9971 0.7049; 0.1660 0.2297 0.7090; 0.0026 0.1469 0.9427; 0.1658 0.4171 0.9471; 0.0151 0.5106 0.2217; 0.1655 0.7540 0.2194; 0.9820 0.6767 0.4499; 0.1520 0.9321 0.4507; 0.9897 0.5151 0.7185; 0.1471 0.7616 0.6963; 0.0032 0.6857 0.9512; 0.1454 0.9084 0.9515; 0.3199 0.9895 0.2038; 0.5007 0.2507 0.1990; 0.3483 0.1671 0.4561; 0.4926 0.4119 0.4825; 0.3329 0.9892 0.7323; 0.4830 0.2386 0.7200; 0.3247 0.1606 0.9639; 0.4981 0.4228 0.9585; 0.3167 0.5087 0.2130; 0.4847 0.7333 0.1953; 0.3481 0.6631 0.4643; 0.4947 0.8996 0.4542; 0.3316 0.5091 0.7118; 0.5178 0.7540 0.7071; 0.3261 0.6918 0.9535; 0.5167 0.9075 0.9643; 0.6684 0.9938 0.2128; 0.8472 0.2362 0.1976; 0.6652 0.1758 0.4835; 0.8369 0.4012 0.4574; 0.6704 0.9811 0.7082; 0.8490 0.2580 0.7173; 0.6661 0.1454 0.9562; 0.8394 0.4164 0.9627; 0.6692 0.4987 0.2182; 0.8517 0.7445 0.1918; 0.6728 0.6807 0.4605; 0.8458 0.9099 0.4562; 0.6835 0.5115 0.7236; 0.8355 0.7556 0.7107; 0.6716 0.6850 0.9595; 0.8361 0.9178 0.9637"}}, "notes_on_the_results": {"doubts": ["In LDA, the wurtzite phase flattened into the non-polar layered structure. It ended with a mean buckling of -0.01 Å, 24 columns flat, and its atoms 0.12 Å rms sideways from their sites."]}, "run_times": ["one phase's search with PET-MAD, and its r²SCAN+rVV10 relaxations in our DFT code, 6 runs (96 atoms): 101 to 220 s each on 8 vCPUs (AMD EPYC).", "one route's r²SCAN+rVV10 relaxations and elastic bands in our DFT code, with starts and steps from PET-MAD (96 atoms): 1,047 s on 8 vCPUs (Intel Xeon).", "r²SCAN+rVV10 single points in our DFT code, with a search for lower electronic states and Bader charges (96 atoms): 1,086 s on 8 vCPUs (Intel Xeon).", "the phases, bands and saddle relaxed again in r²SCAN, in our DFT code, with steps from PET-MAD (96 atoms): 844 s on 8 vCPUs (Intel Xeon).", "r²SCAN single points in our DFT code, with a search for lower electronic states (96 atoms): 529 s on 8 vCPUs (AMD EPYC).", "the phases, bands and saddle relaxed again in PBEsol, in our DFT code, with steps from PET-MAD (96 atoms): 768 s on 8 vCPUs (Intel Xeon).", "PBEsol single points in our DFT code, with a search for lower electronic states (96 atoms): 247 s on 8 vCPUs (Intel Xeon).", "the phases, bands and saddle relaxed again in LDA, in our DFT code, with steps from PET-MAD (96 atoms): 435 s on 8 vCPUs (Intel Xeon).", "LDA single points in our DFT code, with a search for lower electronic states (96 atoms): 283 s on 8 vCPUs (Intel Xeon).", "HSE06 single points in our DFT code, with a search for lower electronic states (96 atoms): 54 s on one H100."]}